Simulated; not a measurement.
{"formula": "Ba2LaTi2O7", "space_group": "I4/mmm", "property": "band gap", "method": {"name": "HSE06, without phonons or spin–orbit coupling", "program": "dft", "known_error": "In our tests HSE06 left no gap in two magnets that are measured to have one of about 1 eV or more."}, "notes": ["The calculation keeps the crystal's symmetry, so it could miss a gap that needs orbitals or charges to order, or atoms to pair.", "The remaining notes are on the crystal's structure and ground state.", "r²SCAN+U can choose the wrong magnetic order, or give one to a crystal that really has none.", "A U can give moments to a compound with one d electron that really has none, as it does the metal SrVO₃, and VO₂, whose ions really pair."], "caution": "The crystal's structure or ground state is in some doubt; see the notes after the results.", "values": {"band_gap_eV": 0.0, "sizes_of_the_largest_moments_within_atomic_spheres_μB": {"Ti": 0.3}}, "structure": {"cell": {"a": 4.008, "c": 21.002}, "sites": [["Ba", "4e", 0, 0, 0.182], ["La", "2a", 0, 0, 0], ["Ti", "4e", 0, 0, 0.4063], ["O", "2b", 0, 0, 0.5], ["O", "4e", 0, 0, 0.3129], ["O", "8g", 0, 0.5, 0.0869]], "relaxed_in": "r²SCAN+U (U = 1.4 eV on Ti)", "starting_structure": "a calculated one, made by putting other elements into a structure from the Materials Project or the Crystallography Open Database and relaxing it with the learned potential PET-OMat"}, "ground_state": {"method": "r²SCAN+U", "program": "dft", "energy_above_hull_meV_per_atom": 8, "band_gap_eV": 0.0, "magnetic_order": "antiferromagnetic"}, "notes_on_the_results": {"notes": ["The remaining notes are on the crystal's structure and ground state.", "In its magnetic order, a distortion strains the crystal by up to 0.4%, which is averaged out in the structure that is given.", "The ground state's Fermi level lies about 0.8 eV above a gap of about 2.6 eV, with 2 electrons between them for every 24 atoms.", "The crystal comes out as a metal with its U, which suits insulators: a U favours moments, and an order of charges or orbitals that would open a gap can be missed."]}, "run_times": {"this_property": ["HSE06 single point with band energies (24 atoms, 64 k-points, bands at 6 k-points, spin-polarised): 1.9 min on 16 vCPUs (AMD EPYC).", "HSE06 single point with band energies (24 atoms, 64 k-points, bands at 6 k-points, spin-polarised): 81 s on 32 vCPUs (AMD EPYC).", "PBEsol+U single point, 2 runs (24 atoms, 10 k-points, spin-polarised): 9 to 15 s each on 4 vCPUs (AMD EPYC).", "PBEsol+U search for the lowest filling of the orbitals (24 atoms, 10 k-points, spin-polarised, light settings): 6.2 min on 4 vCPUs (AMD EPYC).", "Together these used 1.7 vCPU-hours."]}}